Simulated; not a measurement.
{"material": "Rh(111) on TiAl-ended Ti₃AlN(111) (antiperovskite structure)", "family": "metal films on ceramics with which they would react", "design": {"metal": "Rh(111)", "substrate": "Ti3AlN(111):TiAl"}, "interface": "Rh(111) on TiAl-ended Ti₃AlN(111) (antiperovskite structure)", "metal_structure": "fcc", "model": "A clean film on a clean face, at 0 K. It is strained to a common cell with at least six of its atoms to a layer, and never to a smaller one or a multiple of that, even where the two lattices match, so it usually meets the face at many different sites. The work of adhesion is the work to part them, or twice the metal's surface energy if that is less. The contact angle follows from it by the Young–Dupré equation.", "method": "r²SCAN+rVV10 with PAW at 450 eV, in the DFT code. The learned potential PET-MAD searched for the face's reconstruction and the film's placing, and DFT relaxed the lowest that it found, with the ceramic's lower half held and the film's outer layers rigid. There is no dipole correction. Each material's crystal and surface energy, and an insulator's band edges, were calculated once beforehand, and aren't among this design's timed runs.", "check_against_measurements": {"summary": "This method failed its check. On 45 pairs that would react, changes in the work of adhesion were 1.3 J/m² from those of liquid drops, mostly read at second hand, where 0.45 was allowed and predicting none gives 0.94. Under half of the large changes had the right sign. The drops' works were divided by 0.78, for temperature. A real drop lies on the products of its reaction, while this film lies on the unreacted crystal. The angle was not scored, and the height and any barrier are unchecked.", "properties": {}}, "warnings": ["This face's ending names its highest atoms, or an ionic crystal's highest cation, which needn't make up its whole outer plane."], "caution": "Some of these results are doubtful; see the notes after them.", "work_of_adhesion_J_per_m2": 5.34, "work_to_part_J_per_m2": 6.2, "work_to_part_before_sides_relax_J_per_m2": 6.51, "work_to_part_by_PET_MAD_J_per_m2": 5.36, "given_back_as_sides_relax_J_per_m2": {"film": 0.21, "ceramic": 0.11}, "contact_angle_degrees": 0, "metal_surface_energy_J_per_m2": 2.67, "ceramic_surface_energy_mean_of_both_faces_J_per_m2": 2.46, "first_layer_above_highest_ceramic_atom_angstrom": 1.99, "first_layer_to_nearest_ceramic_atom": {"Rh–Ti": {"least_angstrom": 2.23, "mean_angstrom": 2.46, "film_atoms": 13, "film_atoms_near_the_least": 9, "near_means_within_angstrom": 0.35}, "Rh–Al": {"least_angstrom": 2.39, "mean_angstrom": 2.9, "film_atoms": 13, "film_atoms_near_the_least": 6, "near_means_within_angstrom": 0.35}, "Rh–N": {"least_angstrom": 3.27, "mean_angstrom": 3.87, "film_atoms": 13, "film_atoms_near_the_least": 7, "near_means_within_angstrom": 0.35}}, "in_the_top_angstrom_of_a_cell_of_the_bare_face": "1 Al and 3 Ti", "area_angstrom2": 87.5, "film_principal_strains": [0.041, 0.041], "angle_as_laid_between_film_shortest_in_plane_bond_and_face_shortest_repeat_degrees": 16.1, "k_mesh": [3, 3, 1], "crystals": ["Ti₃AlN is indexed in Pm-3m, with a = 4.105 Å, as DFT relaxed it. It started from the Materials Project's entry mp-10675, which PET-MAD relaxed first."], "structure_relaxed_by_PET_MAD": {"cell_angstrom": [[-8.707, -5.027, 0.0], [0.0, -10.054, 0.0], [0.0, 0.0, 27.612]], "elements": ["Ti", "Ti", "Ti", "Ti", "Ti", "Ti", "Ti", "Ti", "Ti", "Al", "Al", "Al", "N", "N", "N", "Ti", "Ti", "Ti", "Ti", "Ti", "Ti", "Ti", "Ti", "Ti", "Al", "Al", "Al", "N", "N", "N", "Ti", "Ti", "Ti", "Ti", "Ti", "Ti", "Ti", "Ti", "Ti", "Al", "Al", "Al", "N", "N", "N", "Ti", "Ti", "Ti", "Ti", "Ti", "Ti", "Ti", "Ti", "Ti", "Al", "Al", "Al", "N", "N", "N", "Rh", "Rh", "Rh", "Rh", "Rh", "Rh", "Rh", "Rh", "Rh", "Rh", "Rh", "Rh", "Rh", "Rh", "Rh", "Rh", "Rh", "Rh", "Rh", "Rh", "Rh", "Rh", "Rh", "Rh", "Rh", "Rh", "Rh", "Rh", "Rh", "Rh", "Rh", "Rh", "Rh", "Rh", "Rh", "Rh", "Rh", "Rh", "Rh", "Rh", "Rh", "Rh", "Rh", "Rh", "Rh", "Rh", "Rh", "Rh", "Rh", "Rh", "Rh", "Rh"], "positions_angstrom": [[-0.251, -1.694, 13.58], [-5.772, -11.719, 13.529], [-2.761, -6.768, 13.606], [-7.14, -8.975, 13.576], [-4.342, -4.24, 13.521], [-1.542, -9.306, 13.606], [-1.3, -4.421, 13.58], [-7.271, -14.238, 13.525], [-4.364, -9.098, 13.612], [-3.013, -11.827, 13.518], [0.153, -6.76, 13.505], [-5.811, -6.571, 13.513], [-0.002, -3.355, 12.392], [-5.796, -13.413, 12.36], [-2.898, -8.389, 12.337], [-2.939, -10.087, 11.184], [0.08, -5.031, 11.171], [-5.804, -5.005, 11.109], [-1.489, -2.585, 11.168], [-7.226, -12.586, 11.109], [-4.352, -7.5, 11.18], [-4.371, -12.593, 11.11], [-1.407, -7.572, 11.177], [-7.294, -7.482, 11.165], [-5.793, -10.032, 11.186], [-2.878, -5.055, 11.183], [-0.021, -10.065, 11.186], [-2.896, -1.68, 9.97], [0.003, -6.699, 9.97], [-5.808, -6.708, 9.97], [-2.902, -3.352, 8.767], [0.0, -8.379, 8.767], [-5.805, -8.379, 8.767], [-4.354, -10.892, 8.767], [-1.451, -5.865, 8.767], [-7.256, -5.865, 8.767], [-1.451, -0.838, 8.767], [-7.256, -10.892, 8.767], [-4.354, -5.865, 8.767], [-0.0, -3.352, 8.767], [-5.805, -3.352, 8.767], [-2.902, -8.379, 8.767], [-5.807, -10.053, 7.55], [-2.904, -5.025, 7.55], [-0.002, -10.053, 7.55], [-0.002, -1.638, 6.321], [-5.807, -11.692, 6.321], [-2.905, -6.665, 6.321], [-7.23, -9.23, 6.323], [-4.328, -4.203, 6.323], [-1.425, -9.23, 6.323], [-1.483, -4.203, 6.322], [-7.288, -14.258, 6.322], [-4.386, -9.23, 6.322], [-2.904, -11.728, 6.433], [-0.002, -6.7, 6.433], [-5.807, -6.7, 6.433], [-0.003, -3.348, 5.5], [-5.808, -13.402, 5.5], [-2.906, -8.375, 5.5], [-10.303, -18.699, 15.669], [-8.062, -16.979, 15.648], [-6.161, -15.009, 15.529], [-12.949, -18.018, 15.534], [-10.798, -16.058, 15.594], [-9.725, -21.528, 15.584], [-7.677, -19.789, 15.645], [-5.526, -17.847, 15.581], [-12.318, -20.732, 15.561], [-8.831, -14.206, 15.561], [-6.951, -22.404, 15.533], [-13.601, -25.515, 15.56], [-11.587, -23.504, 15.623], [-11.838, -19.242, 17.83], [-9.756, -17.258, 17.837], [-7.763, -15.376, 17.826], [-5.782, -13.453, 17.804], [-12.449, -16.522, 17.82], [-11.157, -21.963, 17.836], [-9.198, -20.025, 17.833], [-7.085, -18.162, 17.835], [-13.811, -21.222, 17.819], [-10.464, -24.65, 17.837], [-8.494, -22.725, 17.818], [-6.443, -20.83, 17.829], [-13.138, -23.906, 17.836], [-13.369, -19.642, 19.925], [-11.36, -17.709, 19.925], [-9.351, -15.775, 19.925], [-7.341, -13.842, 19.925], [-5.332, -11.908, 19.925], [-12.7, -22.349, 19.925], [-10.69, -20.416, 19.925], [-8.681, -18.482, 19.925], [-6.671, -16.549, 19.925], [-12.03, -25.056, 19.925], [-10.02, -23.123, 19.925], [-8.011, -21.189, 19.925], [-6.002, -19.256, 19.925], [-10.244, -18.869, 22.112], [-8.234, -16.935, 22.112], [-6.225, -15.002, 22.112], [-12.923, -18.096, 22.112], [-10.913, -16.162, 22.112], [-9.574, -21.576, 22.112], [-7.564, -19.642, 22.112], [-5.555, -17.709, 22.112], [-12.253, -20.802, 22.112], [-8.904, -14.228, 22.112], [-6.895, -22.349, 22.112], [-13.593, -25.443, 22.112], [-11.583, -23.509, 22.112]]}, "structure_relaxed_by_DFT": {"cell_angstrom": [[-8.707, -5.027, 0.0], [0.0, -10.054, 0.0], [0.0, 0.0, 27.612]], "elements": ["Ti", "Ti", "Ti", "Ti", "Ti", "Ti", "Ti", "Ti", "Ti", "Al", "Al", "Al", "N", "N", "N", "Ti", "Ti", "Ti", "Ti", "Ti", "Ti", "Ti", "Ti", "Ti", "Al", "Al", "Al", "N", "N", "N", "Ti", "Ti", "Ti", "Ti", "Ti", "Ti", "Ti", "Ti", "Ti", "Al", "Al", "Al", "N", "N", "N", "Ti", "Ti", "Ti", "Ti", "Ti", "Ti", "Ti", "Ti", "Ti", "Al", "Al", "Al", "N", "N", "N", "Rh", "Rh", "Rh", "Rh", "Rh", "Rh", "Rh", "Rh", "Rh", "Rh", "Rh", "Rh", "Rh", "Rh", "Rh", "Rh", "Rh", "Rh", "Rh", "Rh", "Rh", "Rh", "Rh", "Rh", "Rh", "Rh", "Rh", "Rh", "Rh", "Rh", "Rh", "Rh", "Rh", "Rh", "Rh", "Rh", "Rh", "Rh", "Rh", "Rh", "Rh", "Rh", "Rh", "Rh", "Rh", "Rh", "Rh", "Rh", "Rh", "Rh", "Rh", "Rh"], "positions_angstrom": [[-0.266, -1.706, 13.548], [-5.813, -11.711, 13.473], [-2.799, -6.757, 13.565], [-7.13, -8.997, 13.534], [-4.319, -4.215, 13.467], [-1.526, -9.292, 13.562], [-1.304, -4.433, 13.536], [-7.271, -14.284, 13.467], [-4.367, -9.129, 13.558], [-3.037, -11.816, 13.51], [0.141, -6.795, 13.504], [-5.803, -6.567, 13.508], [0.001, -3.362, 12.371], [-5.801, -13.416, 12.344], [-2.899, -8.388, 12.32], [-2.938, -10.083, 11.162], [0.098, -5.037, 11.153], [-5.796, -4.997, 11.089], [-1.498, -2.602, 11.154], [-7.224, -12.6, 11.09], [-4.35, -7.506, 11.16], [-4.386, -12.589, 11.091], [-1.412, -7.572, 11.159], [-7.3, -7.465, 11.154], [-5.792, -10.035, 11.178], [-2.882, -5.057, 11.177], [-0.026, -10.067, 11.177], [-2.896, -1.682, 9.963], [0.001, -6.701, 9.963], [-5.809, -6.711, 9.963], [-2.902, -3.352, 8.767], [0.0, -8.379, 8.767], [-5.805, -8.379, 8.767], [-4.354, -10.892, 8.767], [-1.451, -5.865, 8.767], [-7.256, -5.865, 8.767], [-1.451, -0.838, 8.767], [-7.256, -10.892, 8.767], [-4.354, -5.865, 8.767], [0.0, -3.352, 8.767], [-5.805, -3.352, 8.767], [-2.902, -8.379, 8.767], [-5.807, -10.053, 7.55], [-2.904, -5.025, 7.55], [-0.002, -10.053, 7.55], [-0.002, -1.638, 6.321], [-5.807, -11.692, 6.321], [-2.905, -6.665, 6.321], [-7.23, -9.23, 6.323], [-4.328, -4.203, 6.323], [-1.425, -9.23, 6.323], [-1.483, -4.203, 6.322], [-7.288, -14.258, 6.322], [-4.386, -9.23, 6.322], [-2.904, -11.728, 6.433], [-0.002, -6.7, 6.433], [-5.807, -6.7, 6.433], [-0.003, -3.348, 5.5], [-5.808, -13.402, 5.5], [-2.906, -8.375, 5.5], [-10.314, -18.685, 15.581], [-8.058, -16.946, 15.581], [-6.166, -14.971, 15.526], [-12.975, -18.034, 15.529], [-10.803, -16.053, 15.562], [-9.727, -21.513, 15.559], [-7.683, -19.779, 15.57], [-5.532, -17.842, 15.554], [-12.358, -20.759, 15.556], [-8.841, -14.151, 15.549], [-6.924, -22.406, 15.534], [-13.567, -25.524, 15.548], [-11.591, -23.499, 15.594], [-11.827, -19.256, 17.768], [-9.737, -17.26, 17.777], [-7.793, -15.359, 17.768], [-5.782, -13.446, 17.768], [-12.439, -16.515, 17.771], [-11.16, -21.954, 17.784], [-9.208, -19.991, 17.772], [-7.107, -18.17, 17.772], [-13.821, -21.229, 17.77], [-10.464, -24.645, 17.786], [-8.507, -22.704, 17.769], [-6.431, -20.804, 17.765], [-13.145, -23.904, 17.784], [-13.372, -19.634, 19.864], [-11.363, -17.701, 19.864], [-9.354, -15.767, 19.864], [-7.344, -13.834, 19.864], [-5.335, -11.9, 19.864], [-12.703, -22.341, 19.864], [-10.693, -20.408, 19.864], [-8.684, -18.474, 19.864], [-6.674, -16.541, 19.864], [-12.033, -25.048, 19.864], [-10.024, -23.115, 19.864], [-8.014, -21.181, 19.864], [-6.005, -19.248, 19.864], [-10.247, -18.861, 22.051], [-8.237, -16.927, 22.051], [-6.228, -14.994, 22.051], [-12.926, -18.088, 22.051], [-10.916, -16.154, 22.051], [-9.577, -21.568, 22.051], [-7.568, -19.634, 22.051], [-5.558, -17.701, 22.051], [-12.256, -20.794, 22.051], [-8.907, -14.22, 22.051], [-6.898, -22.341, 22.051], [-13.596, -25.435, 22.051], [-11.586, -23.501, 22.051]]}, "work_of_adhesion_is_capped": "The calculated work to part is larger than the metal's own work of cohesion, so the work of adhesion is the latter. The work to part is the interface's, and a margin of under about 0.1 J/m² doesn't settle which would break first.", "notes_on_the_results": {"known_limit": "The work to part is the strained film's, while the metal's surface energy is the unstrained one. The contact angle, the cap on the work of adhesion and any interface energy therefore mix the two, and may be biased where the strain changes the film's area by over 5%, as it does in this cell. The size of that bias wasn't calculated. ", "warnings": ["The ceramic itself would cleave for less than the work of adhesion, at 4.92 J/m².", "By PET-MAD's energies of known phases, these two would react, by 0.58 eV an atom. This is their contact before any new phase has grown."]}, "run_times": ["search of a film's placings with PET-MAD (112 atoms): 78 s on 16 vCPUs (AMD EPYC).", "r²SCAN+rVV10 relaxation of a slab, 5 runs (52 to 112 atoms): 54 to 295 s each on 16 vCPUs (AMD EPYC, Intel Xeon)."]}